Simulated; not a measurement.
{"title": "HCl breaking the last Si–C back bond of (*CH₂)Si(CH₃)₃, on α-cristobalite SiO₂(101) with 4.9 single silanols per nm²", "sort": "cleavage of the last back bond", "process": "chemical etching, by neutral molecules or atoms in a vacuum, with no ions, light or solvent", "equation": "(*CH₂)Si(CH₃)₃ + HCl(g) → *CH₃ + SiCl(CH₃)₃(g)", "notation": "A star marks an atom that is bound to the rest of the solid, a dot a dangling bond, and (g) one molecule or atom in the gas.", "surface": "α-cristobalite SiO₂(101) with 4.9 single silanols per nm². In place of one OH, a further Si atom with CH₃, CH₃ and CH₃ was bound to the surface through CH₂.", "molecules": ["HCl, hydrogen chloride"], "series": [{"series": "A molecule breaks one of a surface atom's bonds (the proton's relay: none; the surface: α-cristobalite SiO₂(101) with 4.9 single silanols per nm²; the site: 1; the bond: to *CH₂ (a back bond); the atom's end groups: (CH₃)₃; the atom's bonds to the solid: 1; the added atom: Si through CH₂)", "what_changes": "the etchant", "here": "HCl"}, {"series": "A molecule breaks one of a surface atom's bonds (the etchant: HCl; the proton's relay: none; the surface: α-cristobalite SiO₂(101) with 4.9 single silanols per nm²; the site: 1; the bond: to *CH₂ (a back bond); the atom's bonds to the solid: 1; the added atom: Si through CH₂)", "what_changes": "the atom's end groups", "here": "(CH₃)₃"}], "method": {"slab": "The slab was cut from the bulk crystal, with two sheets of tetrahedra. Its lowest layers are held at the bulk's places, and their cut bonds are capped with H. Its top was annealed with the learned potential PET-MAD-S 1.6, and r²SCAN+rVV10 then chose among several forms. For this record DFT relaxed all but the 40 held atoms of the slab's 126 (Si₃₃C₄H₂₆O₆₃), in a periodic cell of 12.86 by 12.86 Å at 99° (1.63 nm²) that is 25 Å high. The cell's sides and the held atoms' places were set beforehand, with our DFT code, another plane-wave PAW code.", "dft": "Plane-wave PAW DFT in VASP 6.6.1, with a cutoff of 500 eV, the Γ point alone, Gaussian smearing of 0.01 eV and a dipole correction. Each gas is one molecule in a box, at the same cutoff. The PAW datasets are VASP's C_GW_new, Cl_h, H_GW, O_GW_new and Si, whose projectors are applied in real space on slabs. Structures were converged on r²SCAN+rVV10's own forces, to 0.03 eV/Å unless a doubt says otherwise, by our optimiser, in which a learned potential only chooses the next point. Each energy is then a single point from a fresh start, with its total moment held at a whole number. Where a closed shell on a slab had orbitals that polarise easily, or a narrow gap, a start with opposed moments was tried too, and a triplet if that won, if the gap was narrow or, in r²SCAN+rVV10, if one atom had filled and empty levels close together. A molecule with a small gap was tried at other total moments. Other methods began from r²SCAN+rVV10's moments, and on a slab kept an open shell's total. The lowest state is given, and that search can miss a lower one. The values in HSE06-D3(BJ), rev-vdW-DF2 and RPBE are such single points on r²SCAN+rVV10's structures, and not those methods' own minima or saddles. RPBE has no dispersion term, so can put a state that dispersion binds, as it does a large adsorbed molecule, far too high. Short launches in RPBE start each run, seed its spins, and print the charges of r²SCAN+rVV10's orbitals, which they then hold still. Their energies and forces, of which VASP can warn, aren't used. HSE06's exact exchange is on VASP's coarser grid (PRECFOCK = Fast), which by an estimate puts about 1% of such cases off by 0.02 to 0.05 eV, or over 10% of a small value.", "search": "Paths were searched with the potential PET-MAD (PET-MAD-S 1.6, learned from r²SCAN without spin), with D3(BJ) added. From 1 choice of reacting atoms it relaxed 173 poses with the bonds half made, tried to climb from 23 of them to saddles, and drove the bonds from 16 other starts, and found 29 paths, repeats included. 2 of the lowest paths were then tried in DFT. The record gives one that runs downhill from the gas if there is one, and otherwise the lowest, preferring those without side reactions. Each saddle has a negative curvature in DFT, and was followed down on both sides. A lower path, or another reaction altogether, may exist. Any barrier between the gas and the path's start wasn't searched for in DFT. Beside those counts, a second search from 36 new starts, with another learned potential, offered DFT no further path. The lowest product was also sought by a second search, from new starts. Adsorbed forms were then sought again, by 268 relaxations on PET-MAD, this time also keeping those in which a proton passes to a base. DFT relaxed 1 of the new forms, which gave the adsorbed complex. That further search for adsorbed forms also began on O atoms within 5.8 Å of the reacting atom, as it did in only a few like steps.", "clusters": "A value “on a cluster” is the slab's in HSE06-D3(BJ), plus the named method's less HSE06-D3(BJ)'s on C4H15ClSi2, which is cut from each structure around the reacting atoms, with H on its 3 cut bonds. A gas is its own cluster. Those runs are PySCF's, all-electron and scalar-relativistic (X2C), with density fitting and no counterpoise correction. The functionals are in x2c-TZVPPall with added diffuse functions, and the VV10 and rVV10 terms are evaluated on densities that were converged without them. CCSD(T) is on restricted Hartree–Fock orbitals in x2c-TZVPPall, with a frozen core, and without the empty natural orbitals that MP2 and HSE06 hardly fill. MP2 adds those orbitals and the step to x2c-QZVPPall with diffuse functions, without extrapolating. Whatever the cluster leaves out, such as most of a molecule's binding by dispersion, stays the hybrid's. As a test of the cut, the change from r²SCAN+rVV10 to HSE06-D3(BJ) in the reaction energy differs by 0.06 eV between cluster and slab, or 7% of that value. In six steps of deposition, ωB97M-V's values on a cluster lay a mean 0.07 eV (6%) from its values on the whole slab in our DFT code, mostly binding more, and 0.19 eV (25%) for one adsorption.", "zero_point_terms": "They are harmonic, from the vibrations of 19 atoms at and around the reacting bonds, with all the others held. DFT's are from central differences of 0.03 Å, which soften the turning of an X–H, so that a free H₂'s or HF's reads up to about 200i cm⁻¹. "}, "known_errors": ["Where 17 saddles from the same search were set against experiments, mostly for small molecules on silicon and metals, r²SCAN+rVV10's energy from the gas was off by 0.38 eV on average (70% of their mean size), and too low in 16. Against seven measured activation energies of eliminations from silanes, halodisilanes and germanes in the gas, r²SCAN+rVV10 with zero-point terms was off by 0.18 eV on average (8%), and missed our mark on the changes between like reactions (0.28 eV off, or about 100% of their mean size). On those molecules ωB97M-V (7%) and CCSD(T) (5%) met our marks. The highest step of one atom's removal didn't predict the measured activation energies of eight whole etches of Si and SiO₂, and missed our mark. Three of those, all by halogens or their atoms, had a stage for which no path to a stable product was found, and the other five were off by 0.8 eV on average (about 80%). These checks, and any counts of repeated searches, are from calculations in our DFT code, another code. The quickest 26 of 28 steps that were searched afresh in both codes had the same sort of outcome, though in one a search found only a part of the path. Their r²SCAN+rVV10 barriers and other energies differed by a mean 0.018 eV (under 2%), and by at most 0.05 eV but for two reaction energies (0.13 and 0.28 eV), whose searches probably found different products. The other 2 weren't compared.", "In a random 44 steps with a whole barrier, a harder search from another seed moved that by a mean 0.04 eV (3%), and lowered no highest saddle by over 0.05 eV, but in two it found only a barrier 0.3 or 0.5 eV (5 or 48%) higher. Of eight with a partial or stray path, it lowered one by 1.05 eV (75% of those barriers' mean). Of 11 with no barrier, it gave a saddle in one. ", "Energies are electronic ones, extrapolated to no smearing, with no zero-point, thermal or entropy terms and no spin–orbit coupling. They hold for this slab and coverage, and the slab's size wasn't varied for this case.", "A lower adsorbed form may still lie nearby. "], "reacting_bonds": {"mechanism_searched": "The reacting Si atom gains Cl, and the C atom from which it parts gains H.", "site_and_mechanism": "directly", "bonds_to_form": ["Si112–Cl127", "C111–H128"], "bonds_to_break": ["Cl127–H128", "Si112–C111"]}, "outcome": "Two saddles were found on the path.", "values": [{"quantity": "barrier", "definition": "The energy of saddle 2 less that of the adsorbed complex. It's the path's largest rise from a minimum to a later saddle. The path itself starts 0.33 eV above the latter, and no barrier between those two was calculated.", "eV": {"r²SCAN+rVV10": 1.13, "CCSD(T) on a cluster": null, "HSE06-D3(BJ)": 1.23, "rev-vdW-DF2": 1.07, "RPBE": 1.3, "ωB97M-V on a cluster": null}, "agreement": "The slab's 3 methods with dispersion span 0.16 eV, or 14% of r²SCAN+rVV10's value.", "zero_point_term_to_add_eV": {"r²SCAN+rVV10": 0.05}}, {"quantity": "saddle's energy from the gas", "definition": "The energy of saddle 2 less that of the reactants apart. It's negative where the saddle lies below the gas's level. Each method takes its own largest such value, among the sound states that it calculated, so in ωB97M-V on a cluster it's from the reactants apart to saddle 1.", "eV": {"r²SCAN+rVV10": 0.61, "CCSD(T) on a cluster": 0.89, "HSE06-D3(BJ)": 0.72, "rev-vdW-DF2": 0.59, "RPBE": 1.14, "ωB97M-V on a cluster": 0.78}, "agreement": "The slab's 3 methods with dispersion agree on the sign, and span 0.13 eV, or 21% of r²SCAN+rVV10's value. RPBE, without dispersion, has the same sign as r²SCAN+rVV10.", "zero_point_term_to_add_eV": {"r²SCAN+rVV10": 0.11}}, {"quantity": "reverse barrier", "definition": "The energy of saddle 2 less that of the path's end. It's the largest such rise on the way back from the path's end. Each method takes its own largest such value, among the sound states that it calculated, so in ωB97M-V on a cluster it's from the path's end to saddle 1.", "eV": {"r²SCAN+rVV10": 2.12, "CCSD(T) on a cluster": 2.31, "HSE06-D3(BJ)": 2.17, "rev-vdW-DF2": 2.02, "RPBE": 2.34, "ωB97M-V on a cluster": 2.24}, "agreement": "The slab's 3 methods with dispersion span 0.15 eV, or 7% of r²SCAN+rVV10's value.", "zero_point_term_to_add_eV": {"r²SCAN+rVV10": -0.02}}, {"quantity": "adsorption energy", "definition": "The energy of the adsorbed complex less that of the reactants apart. It's negative where the gas binds, before it reacts. Only places near the reacting sites were searched.", "eV": {"r²SCAN+rVV10": -0.52, "CCSD(T) on a cluster": null, "HSE06-D3(BJ)": -0.51, "rev-vdW-DF2": -0.49, "RPBE": -0.16, "ωB97M-V on a cluster": null}, "agreement": "The slab's 3 methods with dispersion agree on the sign, and span 0.03 eV, or 6% of r²SCAN+rVV10's value. RPBE, without dispersion, has the same sign as r²SCAN+rVV10.", "zero_point_term_to_add_eV": {"r²SCAN+rVV10": 0.06}}, {"quantity": "reaction energy", "definition": "The energy of the products apart less that of the reactants apart. It's negative where the step releases energy. The surface after was relaxed from this path's end, and may not be in its lowest form.", "eV": {"r²SCAN+rVV10": -0.91, "CCSD(T) on a cluster": -0.77, "HSE06-D3(BJ)": -0.78, "rev-vdW-DF2": -0.85, "RPBE": -1.32, "ωB97M-V on a cluster": -0.8}, "agreement": "The slab's 3 methods with dispersion agree on the sign, and span 0.13 eV, or 14% of r²SCAN+rVV10's value. RPBE, without dispersion, has the same sign as r²SCAN+rVV10.", "zero_point_term_to_add_eV": {"r²SCAN+rVV10": 0.11}}, {"quantity": "reaction energy to the lowest product found", "definition": "The same equation's energy, to the lowest product of a separate search over sites and conformers, which a learned potential proposed and DFT relaxed. No path to that product was calculated. This case's series take this value. Its route or site: directly. In it C111 is bonded to H125, H128, H126 and Si81; H128 is bonded to C111.", "eV": {"r²SCAN+rVV10": -0.97, "HSE06-D3(BJ)": -0.84, "rev-vdW-DF2": -0.91, "RPBE": -1.36}, "agreement": "The slab's 3 methods with dispersion agree on the sign, and span 0.13 eV, or 13% of r²SCAN+rVV10's value. RPBE, without dispersion, has the same sign as r²SCAN+rVV10."}, {"quantity": "reaction energy before anything leaves", "definition": "The energy of the path's end less that of the reactants apart.", "eV": {"r²SCAN+rVV10": -1.51, "CCSD(T) on a cluster": -1.42, "HSE06-D3(BJ)": -1.45, "rev-vdW-DF2": -1.43, "RPBE": -1.2, "ωB97M-V on a cluster": -1.45}, "agreement": "The slab's 3 methods with dispersion agree on the sign, and span 0.08 eV, or 5% of r²SCAN+rVV10's value. RPBE, without dispersion, has the same sign as r²SCAN+rVV10.", "zero_point_term_to_add_eV": {"r²SCAN+rVV10": 0.13}}, {"quantity": "desorption energy of what leaves", "definition": "The energy of the products apart less that of the path's end. It includes the surface's relaxation afterwards, and no barrier to it was searched for.", "eV": {"r²SCAN+rVV10": 0.6, "CCSD(T) on a cluster": 0.65, "HSE06-D3(BJ)": 0.66, "rev-vdW-DF2": 0.58, "RPBE": -0.13, "ωB97M-V on a cluster": 0.65}, "agreement": "The slab's 3 methods with dispersion agree on the sign, and span 0.08 eV, or 13% of r²SCAN+rVV10's value. RPBE, without dispersion, has the opposite sign to r²SCAN+rVV10.", "zero_point_term_to_add_eV": {"r²SCAN+rVV10": -0.02}}], "rate_constants": {"about": "log₁₀ of rates in s⁻¹ over one saddle at one site, by harmonic transition-state theory. Each takes its method's energies, and r²SCAN+rVV10's quantum vibrations of the atoms that the zero-point terms cover, with those under 50 cm⁻¹ raised to that. The spread is that of the methods with dispersion. It isn't the whole error, since tunnelling, other paths, anharmonic motion and the other atoms' entropy are left out. None is given where a barrier is too low for the theory, or from a molecule that the method binds by under 3kT. They haven't been checked against measurements, and aren't rates of growth or etching.", "tables": [{"of": "From the gas over saddle 2. It's for a free site and an ideal gas at 1 Torr, and holds while adsorbed molecules mostly desorb again. None is given where they would mostly fill the site. In ωB97M-V on a cluster another of the path's rises is larger, so there the step can be slower than this.", "rates": [{"celsius": 25, "log10_per_second": {"r²SCAN+rVV10": -9.9, "CCSD(T) on a cluster": -14.6, "HSE06-D3(BJ)": -11.8, "rev-vdW-DF2": -9.5, "RPBE": -18.8, "ωB97M-V on a cluster": -11.6}, "spread_in_decades": 5.1}, {"celsius": 250, "log10_per_second": {"r²SCAN+rVV10": -4.7, "CCSD(T) on a cluster": -7.4, "HSE06-D3(BJ)": -5.8, "rev-vdW-DF2": -4.5, "RPBE": -9.9, "ωB97M-V on a cluster": -5.7}, "spread_in_decades": 2.9}, {"celsius": 600, "log10_per_second": {"r²SCAN+rVV10": -2.0, "CCSD(T) on a cluster": -3.6, "HSE06-D3(BJ)": -2.6, "rev-vdW-DF2": -1.8, "RPBE": -5.0, "ωB97M-V on a cluster": -2.5}, "spread_in_decades": 1.8}]}, {"of": "From the adsorbed complex over saddle 2. The molecule can desorb instead, so this doesn't rank gases by how readily they react.", "rates": [{"celsius": 25, "log10_per_second": {"r²SCAN+rVV10": -8.1, "HSE06-D3(BJ)": -9.8, "rev-vdW-DF2": -7.1, "RPBE": -11.0}, "spread_in_decades": 2.7}, {"celsius": 250, "log10_per_second": {"r²SCAN+rVV10": 0.5, "HSE06-D3(BJ)": -0.5, "rev-vdW-DF2": 1.0, "RPBE": null}, "spread_in_decades": 1.5}, {"celsius": 600, "log10_per_second": {"r²SCAN+rVV10": 5.0, "HSE06-D3(BJ)": 4.4, "rev-vdW-DF2": 5.4, "RPBE": null}, "spread_in_decades": 1.0}]}, {"of": "Backwards from the path's end over saddle 2. The molecule can desorb instead, so this doesn't rank gases by how readily they react. In ωB97M-V on a cluster another of the path's rises is larger, so there the step can be slower than this.", "rates": [{"celsius": 25, "log10_per_second": {"r²SCAN+rVV10": -23.9, "CCSD(T) on a cluster": -27.1, "HSE06-D3(BJ)": -24.7, "rev-vdW-DF2": -22.2, "RPBE": null, "ωB97M-V on a cluster": -24.6}, "spread_in_decades": 4.9}, {"celsius": 250, "log10_per_second": {"r²SCAN+rVV10": -8.7, "CCSD(T) on a cluster": -10.6, "HSE06-D3(BJ)": -9.2, "rev-vdW-DF2": -7.8, "RPBE": null, "ωB97M-V on a cluster": -9.2}, "spread_in_decades": 2.8}, {"celsius": 600, "log10_per_second": {"r²SCAN+rVV10": -0.7, "CCSD(T) on a cluster": -1.8, "HSE06-D3(BJ)": -1.0, "rev-vdW-DF2": -0.1, "RPBE": null, "ωB97M-V on a cluster": -0.9}, "spread_in_decades": 1.7}]}]}, "notes": ["Where two minima follow each other on the path, the saddle between them wasn't located. They can differ in conformation or in bonding.", "CCSD(T) on a cluster gave no energy for the adsorbed complex. That calculation wasn't run.", "ωB97M-V on a cluster gave no energy for the adsorbed complex. That calculation wasn't run."], "states": {"about": "All of these are r²SCAN+rVV10's, unless a key names another method. An atom's number is its place in the cell, and a bonded neighbour is any atom within about 1.3 times the sum of the covalent radii, which at a saddle can be a mere contact. Energies count from the surface before the step, with any arriving gas far away. An imaginary wavenumber is from DFT's curvature along a direction that the optimiser's model gave, so its size is roughly a lower limit. Stiff vibrations are the harmonic ones above 1300 cm⁻¹, of the atoms around the reacting bonds alone. A slab's gap and edges are those of the whole thin slab at its k-points, surface states and underside included, so they aren't the material's own. Where a molecule has no bound empty level, its LUMO is a state of its box. The dipole is the whole cell's, and is positive where its positive end is on top. Bader's charges are from VASP's smooth valence density, in basins that critic2 found, and in tests lay up to 0.23 e from those of our DFT code (about 6% of Si's, and 10% of H's). ", "in_order": [{"state": "the surface before the step", "is": "a minimum", "lengths_Å": {"Si112–C111": 1.89}, "bonded_neighbours_Å": {"C111": "H125 1.10, H126 1.10, Si81 1.83, Si112 1.89", "Si112": "C121 1.87, C113 1.87, C117 1.87, C111 1.89"}, "bader_charges_e": {"C111": -1.43, "Si112": 2.79}, "gap_eV": {"r²SCAN+rVV10": 5.77, "HSE06-D3(BJ)": 6.5}, "band_edges_from_the_vacuum_eV": {"r²SCAN+rVV10": {"highest_filled": -7.14, "lowest_empty": -1.37}, "HSE06-D3(BJ)": {"highest_filled": -7.78, "lowest_empty": -1.28}}, "dipole_e_Å": 0.15, "angles_deg": {"Si112–C111–Si81": 117}}, {"state": "the arriving gas", "is": "a molecule of HCl", "lengths_Å": {"Cl127–H128": 1.28}, "stiff_vibrations_per_cm": [2979], "bonded_neighbours_Å": {"Cl127": "H128 1.28", "H128": "Cl127 1.28"}, "bader_charges_e": {"Cl127": -0.3, "H128": 0.3}, "homo_lumo_gap_eV": {"r²SCAN+rVV10": 7.79, "HSE06-D3(BJ)": 8.3}}, {"state": "the adsorbed complex", "is": "a minimum off the path, the lowest that was found with the gas whole, which may lie at another site", "energy_eV": -0.52, "lengths_Å": {"Cl127–H128": 1.31, "H128–O97": 1.78, "Cl127–H102": 2.42}, "bonded_neighbours_Å": {"O97": "H101 0.97, Si73 1.64", "H102": "O98 0.97", "Cl127": "H128 1.31", "H128": "Cl127 1.31"}, "bader_charges_e": {"O97": -1.48, "H102": 0.66, "Cl127": -0.41, "H128": 0.4, "sum over the atoms from the gas": -0.01}, "gap_eV": {"r²SCAN+rVV10": 5.79, "HSE06-D3(BJ)": 6.59}, "dipole_e_Å": 0.0}, {"state": "the path's start", "is": "a minimum", "energy_eV": -0.19, "lengths_Å": {"Si112–Cl127": 4.26, "C111–H128": 3.28, "Cl127–H128": 1.28, "Si112–C111": 1.88}}, {"state": "saddle 1", "is": "a saddle", "energy_eV": 0.51, "lengths_Å": {"Si112–Cl127": 3.42, "C111–H128": 1.3, "Cl127–H128": 1.68, "Si112–C111": 2.03}, "angles_deg": {"H128–Cl127–Si112": 32, "C111–Si112–Cl127": 59, "Cl127–H128–C111": 161, "Si112–C111–H128": 78}, "imaginary_wavenumber_per_cm": 539, "bonded_neighbours_Å": {"C111": "H125 1.09, H126 1.11, H128 1.30, Si81 1.87, Si112 2.03", "Si112": "C117 1.85, C113 1.85, C121 1.86, C111 2.03", "Cl127": "H128 1.68", "H128": "C111 1.30, Cl127 1.68"}, "bader_charges_e": {"C111": -1.36, "Si112": 2.75, "Cl127": -0.63, "H128": 0.35}, "gap_eV": {"r²SCAN+rVV10": 6.03, "HSE06-D3(BJ)": 6.82}, "dipole_e_Å": 0.13}, {"state": "intermediate 1", "is": "a minimum", "energy_eV": 0.4, "lengths_Å": {"Si112–Cl127": 3.58, "C111–H128": 1.14, "Cl127–H128": 2.11, "Si112–C111": 2.1}}, {"state": "intermediate 2", "is": "a minimum", "energy_eV": 0.37, "lengths_Å": {"Si112–Cl127": 3.52, "C111–H128": 1.13, "Cl127–H128": 2.12, "Si112–C111": 2.12}}, {"state": "saddle 2", "is": "a saddle", "energy_eV": 0.61, "lengths_Å": {"Si112–Cl127": 3.08, "C111–H128": 1.13, "Cl127–H128": 2.28, "Si112–C111": 2.65}, "angles_deg": {"H128–Cl127–Si112": 38, "C111–Si112–Cl127": 69, "Cl127–H128–C111": 146, "Si112–C111–H128": 40}, "bonded_neighbours_Å": {"C111": "H126 1.09, H125 1.10, H128 1.13, Si81 1.85", "Si112": "C113 1.84, C117 1.84, C121 1.85", "Cl127": "none", "H128": "C111 1.13"}, "bader_charges_e": {"C111": -0.72, "Si112": 2.68, "Cl127": -0.74, "H128": -0.11}, "gap_eV": {"r²SCAN+rVV10": 3.87, "HSE06-D3(BJ)": 4.75}, "dipole_e_Å": 0.41}, {"state": "the path's end", "is": "a minimum", "energy_eV": -1.51, "lengths_Å": {"Si112–Cl127": 2.11, "C111–H128": 1.09, "Cl127–H128": 4.52, "Si112–C111": 5.44}, "bonded_neighbours_Å": {"C111": "H128 1.09, H125 1.09, H126 1.09, Si81 1.83", "Si112": "C113 1.85, C121 1.85, C117 1.86, Cl127 2.11", "Cl127": "Si112 2.11", "H128": "C111 1.09"}, "bader_charges_e": {"C111": -0.8, "Si112": 2.79, "Cl127": -0.77, "H128": 0.03}, "gap_eV": {"r²SCAN+rVV10": 6.27, "HSE06-D3(BJ)": 7.04}, "dipole_e_Å": 0.18}, {"state": "the surface after the step", "is": "a minimum", "lengths_Å": {"C111–H128": 1.09}, "stiff_vibrations_per_cm": [1432, 1440, 3027, 3110, 3118], "bonded_neighbours_Å": {"C111": "H125 1.09, H126 1.09, H128 1.09, Si81 1.83", "H128": "C111 1.09"}, "bader_charges_e": {"C111": -0.7, "H128": -0.01}, "gap_eV": {"r²SCAN+rVV10": 6.58, "HSE06-D3(BJ)": 7.49}, "band_edges_from_the_vacuum_eV": {"r²SCAN+rVV10": {"highest_filled": -7.97, "lowest_empty": -1.39}, "HSE06-D3(BJ)": {"highest_filled": -8.81, "lowest_empty": -1.32}}, "dipole_e_Å": 0.15}, {"state": "the leaving gas", "is": "a molecule of SiC₃H₉Cl", "lengths_Å": {"Si112–Cl127": 2.08}, "bonded_neighbours_Å": {"Si112": "C117 1.86, C121 1.86, C113 1.86, Cl127 2.08", "Cl127": "Si112 2.08"}, "bader_charges_e": {"Si112": 2.8, "Cl127": -0.79}, "homo_lumo_gap_eV": {"r²SCAN+rVV10": 7.07, "HSE06-D3(BJ)": 7.34}}]}, "structures": {"about": "Positions in Å of the reacting groups and the atoms that hold them, with the vacuum along +z. The minima and saddles are r²SCAN+rVV10's. The slab is periodic in its plane, so two bonded atoms may be printed a cell apart.", "the path's start": "Si81 5.06 12.30 12.83; C111 4.87 11.52 14.47; Si112 6.01 12.07 15.86; C113 5.80 13.92 16.14; H114 6.25 14.22 17.09; H115 6.29 14.48 15.34; H116 4.75 14.25 16.15; C117 5.55 11.13 17.41; H118 5.66 10.05 17.25; H119 6.19 11.41 18.25; H120 4.51 11.30 17.72; C121 7.80 11.70 15.45; H122 8.46 12.14 16.21; H123 7.98 10.62 15.44; H124 8.09 12.11 14.48; H125 3.83 11.66 14.79; H126 4.98 10.43 14.35; Cl127 1.97 12.98 16.83; H128 3.24 13.10 16.84", "saddle 1": "Si81 5.09 12.34 12.75; C111 5.15 11.49 14.42; Si112 6.12 11.90 16.16; C113 6.15 13.73 16.44; H114 6.92 13.95 17.18; H115 6.43 14.26 15.52; H116 5.20 14.12 16.79; C117 5.23 10.91 17.45; H118 5.26 9.84 17.22; H119 5.72 11.05 18.42; H120 4.19 11.22 17.54; C121 7.86 11.28 15.89; H122 8.45 11.45 16.79; H123 7.90 10.21 15.67; H124 8.35 11.82 15.07; H125 4.56 10.57 14.47; H126 6.18 11.15 14.20; Cl127 2.92 12.96 15.64; H128 4.33 12.32 15.00", "saddle 2": "Si81 5.11 12.32 12.74; C111 4.99 11.48 14.39; Si112 5.55 13.37 16.16; C113 5.06 14.96 15.40; H114 5.93 15.62 15.32; H115 4.67 14.83 14.38; H116 4.27 15.44 15.98; C117 5.00 12.84 17.84; H118 4.74 11.78 17.84; H119 5.83 12.99 18.53; H120 4.12 13.40 18.16; C121 7.31 12.91 15.88; H122 7.90 13.65 16.45; H123 7.56 11.92 16.29; H124 7.63 12.96 14.84; H125 4.23 10.68 14.38; H126 5.93 11.03 14.72; Cl127 2.50 13.02 15.86; H128 4.47 12.13 15.16", "the path's end": "Si81 5.05 12.28 12.83; C111 4.87 11.49 14.47; Si112 4.08 16.44 16.58; C113 3.84 18.11 15.82; H114 4.81 18.53 15.53; H115 3.22 18.05 14.92; H116 3.35 18.80 16.51; C117 4.90 16.53 18.24; H118 5.02 15.53 18.68; H119 5.90 16.98 18.15; H120 4.32 17.14 18.94; C121 4.93 15.23 15.46; H122 5.92 15.62 15.18; H123 5.08 14.27 15.96; H124 4.37 15.06 14.54; H125 4.16 10.65 14.42; H126 5.83 11.10 14.82; Cl127 2.15 15.66 16.95; H128 4.49 12.20 15.21"}, "run_times": ["relaxations with the learned potential PET-MAD and D3(BJ) (126 atoms): 191 s on 8 vCPUs (AMD EPYC).", "search for the step's paths with the learned potential PET-MAD and D3(BJ) (128 atoms): 5,365 s on 16 vCPUs (AMD EPYC).", "starts for a second search with the learned potential PET-MAD and D3(BJ) (128 atoms): 673 s on 8 vCPUs (AMD EPYC).", "searches for saddles and their ends with a learned potential, and not DFT (128 atoms): 113 s on one shared H100.", "search for the lowest product with the learned potential PET-MAD and D3(BJ) (128 atoms): 417 s on 16 vCPUs (Intel Xeon).", "first guesses at the step's saddles with the learned potential PET-MAD and D3(BJ) (128 atoms): 398 s on 16 vCPUs (Intel Xeon).", "relaxations with a learned potential, and not DFT (114 atoms): 8 s on one shared H100.", "checks of the proposed structures with the learned potential PET-MAD and D3(BJ) (128 atoms): 64 s on 8 vCPUs (AMD EPYC).", "search for adsorbed complexes with the learned potential PET-MAD and D3(BJ), 2 runs (128 atoms): 508 to 738 s each on 16 vCPUs (AMD EPYC, Intel Xeon).", "single points of a molecule or a capped cluster in HSE06-D3(BJ), ωB97M-V, r²SCAN+rVV10, in a triple-zeta basis, in PySCF, 7 runs (2 to 22 atoms): 6 to 251 s each on 8 vCPUs (AMD EPYC).", "CCSD(T) of a molecule or a capped cluster in a triple-zeta basis, with MP2 in a quadruple-zeta one, in PySCF, 4 runs (2 to 20 atoms): 8 to 244 s each on 8 vCPUs (AMD EPYC, Intel Xeon).", "CCSD(T) of a molecule or a capped cluster in a triple-zeta basis, with MP2 in a quadruple-zeta one, in PySCF, 3 runs (22 atoms): 340 to 407 s each on 16 vCPUs (AMD EPYC)."]}